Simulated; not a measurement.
{"formula": "Pd", "space_group": "Fm-3m", "property": "the elastic constants, and the bulk, shear and Young's moduli", "method": {"name": "small strains, starting from the crystal as relaxed in r²SCAN", "program": "VASP 6.6.1", "run_in": "r²SCAN", "as_run": ["VASP strained the relaxed crystal, in r²SCAN."], "in_general": "The cell is strained slightly along each independent direction, its atoms are relaxed, and the elastic constants are read from the stresses, in the ground state's own method and magnetic order. The moduli are Hill's means for a dense polycrystal at 0 K. They say how a perfect crystal gives at first, and nothing of when it yields or breaks. Our DFT code, VASP or ABINIT gives the forces and stresses, and our own scripts fit the constants to them. Outside our DFT code they also relax the atoms, and they correct VASP's stress for its cutoff."}, "notes": ["VASP strained the relaxed crystal, in r²SCAN."], "structure": {"cell": {"a": 3.915}, "sites": [["Pd", "4a", 0, 0, 0]], "relaxed_in": "r²SCAN", "starting_structure": "a measured one from the Crystallography Open Database"}, "values": {"bulk_modulus_in_GPa": 182, "shear_modulus_in_GPa": 57, "Young's_modulus_in_GPa": 155}, "notes_on_the_results": {"notes": ["Elastic constants in GPa (atoms relaxed under strains of about 2%): C₁₁ = 232, C₁₂ = 157, C₄₄ = 75.5.", "A polycrystal, by Hill's mean: bulk modulus 182 GPa, shear modulus 57.0 GPa, Young's modulus 155 GPa, Poisson's ratio 0.36."]}, "run_times": {"this_calculation": ["The learned potential PET-OMat, finite-difference Hessian to precondition DFT's relaxation, 3 runs (1 atom): 1 s each on 4 vCPUs (AMD EPYC), summing to 3 s.", "VASP, r²SCAN relaxation in a fixed cell for the elastic constants, 3 runs (1 atom, 29×29×29 k-mesh, spin-polarised, 1 step): 29 s to 5.6 min each on 16 vCPUs (AMD EPYC), summing to 9.6 min.", "Together these used 2.6 vCPU-hours."]}}